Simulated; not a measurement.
{"formula": "C12H12CdCl2N2O2", "space_group": "P-1", "property": "point defect", "of": {"defect": "Cl vacancy"}, "method": {"name": "r²SCAN+rVV10 supercell at one k-point, searched from several starting structures in PBEsol, corrected for its size, and set against HSE06's band edges", "program": "VASP 6.6.1, with our DFT code for the band edges and the permittivity, and pydefect 0.10.1 for the correction", "known_error": "Seven anion vacancies' levels were 0.6 eV from measured ones on average; formation energies were 0.5 eV off for Schottky and Frenkel pairs, nearly all in halides, and a like calculation of neutral oxygen vacancies was 0.8 eV off."}, "notes": ["Charges from +3 to −1 were calculated, in a supercell of 124 atoms whose images lie 10.4 Å apart. There, at one mean-value k-point, away from Γ, VASP relaxed 15 defect structures with PBEsol, and then, with r²SCAN+rVV10, the best at each charge that the defect held. A relaxation stops, often at its first step in the second functional, once it is predicted to gain under 4 meV more in the first or 8 meV in the second, and that gain is counted. One that runs out of steps may have up to 50 meV left. The size correction (after Kumagai and Oba) uses a static permittivity of 3.9 to 5.6 by axis.", "The remaining notes are on the crystal's structure and ground state.", "The gap in r²SCAN+rVV10 is typically 20 to 30% too narrow, by our tests."], "caution": "Some of these results are doubtful; see the notes after them.", "structure": {"cell": {"a": 3.853, "b": 7.893, "c": 9.94, "alpha": 84.09, "beta": 82.65, "gamma": 83.68}, "sites": [["N", "2i", 0.0152, 0.2154, 0.8044], ["H", "2i", 0.0288, 0.6018, 0.0533], ["H", "2i", 0.0793, 0.9075, 0.6972], ["H", "2i", 0.1955, 0.5969, 0.766], ["H", "2i", 0.184, 0.41, 0.3173], ["H", "2i", 0.4068, 0.6062, 0.1332], ["H", "2i", 0.3437, 0.7023, 0.5309], ["Cd", "1a", 0, 0, 0], ["C", "2i", 0.0201, 0.5129, 0.7345], ["C", "2i", 0.1206, 0.6152, 0.1507], ["C", "2i", 0.1922, 0.2409, 0.6866], ["C", "2i", 0.2687, 0.9464, 0.6127], ["C", "2i", 0.3564, 0.1147, 0.5943], ["C", "2i", 0.4128, 0.8327, 0.519], ["O", "2i", 0.2223, 0.4048, 0.6365], ["Cl", "2i", 0.4186, 0.178, 0.1001]], "relaxed_in": "r²SCAN+rVV10", "starting_structure": "a measured one from the Crystallography Open Database"}, "values": {"host_band_gap_eV": 3.65, "stable_charges": [1], "further_charges_may_be_stable": true, "transition_levels": [], "formation_energy_with_fermi_level_at_valence_band_top_eV": {"+1": -1.51}, "formation_energy_with_fermi_level_in_mid_gap_eV": 0.31, "growth_for_these_energies": {"chemical_potentials_from_elements_at_0_K_eV": {"Cl": -2.14}, "in_equilibrium_with": ["the phases into which the crystal would decompose, in its place", "elemental C", "solid CH₄ from the Materials Project", "solid H₂O from the Materials Project", "solid Cd(NH₃)₂Cl₂ from the Materials Project", "solid NH₄Cl from the Materials Project", "solid Cd(OH)Cl from the Materials Project"]}}, "ground_state": {"method": "r²SCAN+rVV10", "program": "our DFT code", "energy_above_hull_meV_per_atom": 215, "magnetic_order": "none"}, "notes_on_the_results": {"notes": ["Aligned by the mean electrostatic potential, HSE06's valence-band top lies 0.42 eV below r²SCAN+rVV10's, and its conduction-band bottom 0.34 eV above r²SCAN+rVV10's, whose gap is 2.88 eV with the supercell's settings. Unless it is said below, a deep level stays put while those edges move, so its depth changes by that edge's shift.", "At a charge of +1, its 2 nearest Cd (at first 2.60 to 2.65 Å away) move about 0.3 Å outwards, and its 8 nearest H (at first 2.69 to 3.05 Å away) move about 0.05 Å inwards. At a charge of −1, its 2 nearest Cd (at first 2.60 to 2.65 Å away) move by 0.4 to 0.9 Å inwards, and its 8 nearest H (at first 2.69 to 3.05 Å away) move by up to 0.1 Å outwards and 0.1 Å inwards.", "By these energies the crystal can't form from Cl₂, H₂, N₂ and O₂ at 1000 K and 1 bar (−1.20 eV for Cl, −0.71 eV for H, −1.03 eV for N and −1.10 eV for O), so, of the growths that its competing phases allow, the one that needs the least of those gases is taken, whether or not it is the best. These energies put the crystal 215 meV per atom above its competing phases of other formulas, so it is taken as level with them, which narrows the chemical potentials' range or fixes them.", "These further numbers aren't settled. With a calculated band mass of 1.9 free-electron masses, a hydrogen-like model would bind the electron at a charge of 0 by roughly 1.3 eV, though it doesn't hold for so tight an orbit.", "At a charge of −1, but for the move of the conduction-band bottom to HSE06's, electrons are bound hardly more deeply than in the perfect crystal, if at all, and may lie on the host. So that charge isn't counted. Whether a charge more negative than +1 is stable isn't known, since that turns on an energy that this method can't give.", "These numbers aren't settled, and are only for information. With the Fermi level at the valence-band top, the formation energy came out at 5.02 eV at a charge of −1. Counted from the valence-band top, the runs put the level (+1/−1) at 3.27 eV.", "With the Fermi level less than 1.51 eV above the valence-band top its energy is below zero, so it would form until it had pushed the Fermi level back. No growth is in equilibrium with so unstable a crystal. Its own atoms' chemical potentials are on average 0.22 eV higher than those that are used, and one element's may be many times that, which would shift the formation energies, but not the levels.", "HSE06 often makes so wide a gap too narrow, by a few tenths of an eV or, in the widest, by over 2 eV, so levels may lie further from one edge or both than is given, and one just inside the true gap may be missed. The edges' error also passes into the formation energies of charged states, and of those with a shallow or localised carrier."]}, "run_times": {"this_property": ["Our DFT code, r²SCAN single point, 2 runs (31 atoms): 6 s (36 k-points) and 13 s (144 k-points) on 16 vCPUs (AMD EPYC).", "Our DFT code, r²SCAN single point with band energies, 3 runs (31 atoms, 36 k-points): from 7 s (bands at 15 k-points) to 15 s (bands at 129 k-points) on 16 vCPUs (AMD EPYC), summing to 31 s.", "Our DFT code, HSE06 single point with band energies (31 atoms, 36 k-points, bands at 2 k-points): 2.0 min on 16 vCPUs (AMD EPYC).", "Our DFT code, r²SCAN single point with band energies (31 atoms, 64 k-points, bands at 4 k-points): 9 s on 16 vCPUs (AMD EPYC).", "Our DFT code, r²SCAN DFPT Γ-point phonons, permittivity and Born charges with their ground state (31 atoms, 36 k-points, further k-points of its own for the field's response): 54 s on 16 vCPUs (AMD EPYC).", "pydefect, finite-size charge corrections, 14 runs: 2 to 3 s each on 4 vCPUs (AMD EPYC), summing to 30 s.", "Its runs, timed or not, include those on the perfect crystal, and any on an element, but not those behind its hull of competing phases."]}}